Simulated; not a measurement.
{"material": "amorphous SiO₂/largely crystalline HfO₂ with an oxide layer of 50% Al and 50% Ca, at 3.6×10¹⁴ cations/cm²", "family": "thinner and thicker dipole layers between amorphous silica and largely crystalline hafnia", "design": {"dopant": "Al", "codopant": "Ca", "share": 50, "cations": 4}, "added_cations_1e14_per_cm2": {"Al": 1.81, "Ca": 1.81}, "method": "Learned potentials made this structure. NEP89 quenched the two films, and PET-MAD relaxed them, and then, with every mass set to 25 u, melted the middle of the stack at 5000 K, held it at 3200 K for 4.5 ps, cooled it to 1400 K in 9 ps and then to 100 K, and relaxed it. r²SCAN at 500 eV (PAW, Γ point, dipole correction) then relaxed it for up to 12 steps, towards 0.12 eV/Å. Atoms tagged 0 stayed where the potentials put them, and those tagged 2 moved as one body. The undoped stacks' and crystalline oxides' values were calculated beforehand in the DFT code, with the same PAW files. A threshold shift is the vacuum step of a blank, which is the same stack with a layer of HfO₂, less this stack's. The blank's layer has as many cations as this one. What HSE06 adds to the blank is taken from a blank with eight. No cell was tested for whether bonds still join the silica to the hafnia.", "check_against_measurements": "At this dose the method failed its check. With La, Al and Y, mean shifts from the blank were 0.165 V off, where predicting no shift gives 0.166, though the three came out in the measured order. From the stack with no layer, which wasn't the check's zero, they were 0.05 V off. The measured values were interpolated or scaled from other doses, and the other elements and quantities are unchecked at this one. Measured with Al alone, in other stacks: +40 mV for each 10¹⁴/cm² (Suarez-Segovia et al., IEEE Electron Device Letters), and +0.12 V for 0.56 nm of its oxide (Zheng et al., IEEE Transactions on Electron Devices, 2022). No measured shift was compared for Ca.", "limits": "There is no silicon channel, gate metal or fixed charge, and the layer was put at the interface by hand. The potentials have no explicit long-range electrostatics. PET-MAD's energies favour large dipoles more than r²SCAN's do, so it probably exaggerates differences between layers. The slab's free faces can set its gap. The melt's height is fixed by an assumed volume for each oxide, which the added thickness mostly repeats.", "note": "This is one small glass. Its step scatters from glass to glass by 0.6 to 1.2 V, depending on the layer, so only the mean of many is a prediction. A state's shares are as the DFT code divides it among the atoms, and another division would give other shares.", "zero_of_the_shifts": "The blank only adds HfO₂ to HfO₂, which should shift nothing, yet its vacuum step lies 0.21 ± 0.05 V from that of the stack with no layer, for an unknown cause. So the zero of these shifts is unsure by about that much, and those from the blank were mostly more negative than the measured ones.", "threshold_shift_of_all_cells_V": {"mean": -0.305, "standard_error": 0.076, "cells": 128, "mean_from_the_stack_with_no_layer": -0.091}, "r2SCAN": {"vacuum_step_hafnia_less_silica_eV": -0.754, "slab_gap_eV": 4.127, "highest_filled_state_shares": {"O": 0.94, "Si": 0.0, "Hf": 0.04, "Al": 0.02, "Ca": 0.0}, "lowest_empty_state_shares": {"O": 0.4, "Si": 0.01, "Hf": 0.59, "Al": 0.0, "Ca": 0.0}, "threshold_shift_V": -0.633, "largest_force_left_eV_per_angstrom": 0.096, "dopants": {"Al": {"effective_coordination_number": 4.03, "oxygen_bond_angstrom": 1.789, "share_of_its_oxygens_on_Si": 0.22, "share_of_its_oxygens_on_Hf": 0.78}, "Ca": {"effective_coordination_number": 4.54, "oxygen_bond_angstrom": 2.339, "share_of_its_oxygens_on_Si": 0.18, "share_of_its_oxygens_on_Hf": 0.91}}, "Si_O_Si_bridges": 46, "oxygens_on_one_Si": 4, "O_O_bonds": 0}, "structure_from_the_learned_potentials": {"cell_angstrom": [10.5, 10.5, 28.0], "elements": "O O Si O Si O O O O O Si Si O O O O O O O Si O O Si O O O O O Si O O O O Si O Si O Si O O Si O O O Si O O O Si O Si Si Si Si Si O O O O O O O O O Si Si Si Si O Si O Si O O O Hf O O O O O O O Hf Hf O O O O O Hf Hf O O O O O O Hf Hf O O Hf O Hf O O Hf Hf O Hf Hf O O Hf O Hf O O Hf O O O O O O Hf O Hf O O Hf O O O Hf O Hf Hf O O Hf Hf O O Al O Ca Ca O O O Al", "tags": "111011001000011111000100110010101011101010011011010000000011000001111111212212121112222111212211112111111221122112221222212122221122111211222112111111111", "positions_angstrom": [[1.863, 3.392, 11.875], [10.257, 4.645, 9.792], [1.372, 0.666, 9.552], [2.556, 7.418, 8.945], [1.423, 2.559, 13.191], [3.542, 8.975, 14.279], [2.048, 0.667, 8.118], [3.734, 3.728, 6.185], [1.318, 9.617, 10.074], [0.396, 8.59, 7.901], [4.088, 7.032, 8.595], [5.14, 9.681, 7.066], [4.251, 5.845, 7.507], [1.959, 0.975, 12.969], [4.135, 10.202, 11.605], [7.817, 3.747, 12.893], [0.117, 7.303, 10.069], [0.919, 5.751, 11.919], [7.866, 5.01, 7.796], [4.957, 4.532, 6.869], [5.914, 10.472, 8.267], [8.257, 10.494, 9.495], [1.022, 4.642, 8.758], [4.654, 8.32, 7.805], [8.692, 2.052, 11.183], [6.348, 9.126, 10.542], [7.579, 8.41, 8.096], [7.849, 2.363, 8.535], [8.786, 2.276, 12.807], [9.134, 9.117, 6.024], [7.326, 5.914, 14.913], [1.551, 3.405, 7.847], [7.181, 4.19, 10.197], [1.189, 8.236, 9.249], [6.131, 9.701, 13.305], [10.224, 5.943, 10.833], [4.805, 7.774, 12.176], [7.139, 3.821, 8.615], [3.592, 5.45, 11.953], [9.204, 5.132, 5.653], [2.196, 4.885, 11.403], [6.347, 9.361, 5.99], [3.873, 10.435, 6.393], [2.272, 4.923, 9.77], [5.424, 9.242, 11.907], [7.524, 7.031, 5.909], [6.196, 5.606, 12.075], [10.423, 1.407, 9.426], [2.306, 0.413, 6.535], [2.489, 1.373, 10.483], [7.704, 5.474, 6.247], [7.001, 9.549, 9.091], [0.225, 5.644, 6.04], [2.143, 3.384, 6.305], [7.676, 8.526, 6.471], [5.615, 3.677, 8.086], [6.231, 4.824, 5.841], [2.024, 1.841, 5.801], [4.906, 6.548, 9.896], [10.324, 2.688, 13.306], [0.423, 7.21, 5.584], [0.58, 5.734, 7.634], [1.295, 9.807, 5.869], [1.266, 4.502, 5.476], [0.193, 8.676, 6.309], [4.87, 6.334, 11.509], [7.523, 4.835, 11.62], [8.796, 1.502, 9.649], [8.766, 5.872, 11.514], [4.083, 2.739, 14.063], [4.222, 2.126, 12.535], [3.24, 1.004, 11.864], [9.138, 6.889, 20.69], [1.444, 0.767, 16.171], [7.389, 9.642, 22.463], [5.641, 8.353, 22.083], [3.573, 9.951, 16.652], [2.143, 4.369, 20.5], [0.416, 0.225, 18.78], [3.892, 1.959, 22.522], [3.989, 8.239, 18.527], [1.967, 5.615, 16.823], [7.189, 3.079, 18.468], [9.145, 3.11, 22.088], [0.39, 0.525, 20.989], [5.646, 4.361, 20.503], [0.394, 1.959, 22.517], [7.305, 8.284, 18.362], [0.253, 9.122, 14.122], [5.87, 8.367, 16.199], [9.139, 8.354, 22.082], [9.105, 9.368, 18.326], [3.886, 9.643, 22.458], [7.39, 7.201, 22.51], [5.652, 5.686, 16.906], [3.724, 0.452, 18.834], [1.692, 2.502, 17.848], [3.88, 5.454, 18.927], [7.39, 5.77, 20.983], [7.645, 1.684, 17.075], [7.464, 0.282, 18.856], [0.393, 8.129, 18.699], [5.706, 9.466, 18.243], [9.557, 2.626, 17.541], [2.316, 9.247, 18.391], [3.888, 7.203, 22.509], [3.89, 4.398, 22.455], [0.304, 6.797, 17.217], [2.282, 4.363, 18.326], [0.386, 9.644, 22.454], [3.889, 5.772, 20.983], [7.393, 6.746, 16.7], [7.394, 5.607, 18.821], [7.394, 1.957, 22.524], [3.891, 0.525, 20.995], [0.392, 4.4, 22.451], [5.095, 9.893, 15.064], [5.644, 9.612, 20.505], [2.141, 6.892, 20.686], [5.645, 3.107, 22.09], [2.143, 1.639, 20.701], [4.139, 3.218, 17.647], [5.64, 6.886, 20.693], [0.379, 5.289, 18.826], [2.138, 9.615, 20.5], [9.143, 4.364, 20.5], [2.143, 3.111, 22.086], [5.644, 1.636, 20.708], [3.32, 1.468, 17.047], [9.191, 0.266, 16.775], [9.141, 1.64, 20.704], [7.392, 0.522, 20.996], [4.245, 1.454, 15.096], [9.178, 8.067, 16.63], [7.314, 3.041, 15.722], [2.139, 8.355, 22.079], [1.71, 8.244, 16.546], [5.614, 4.416, 18.384], [0.39, 5.774, 20.978], [7.395, 4.398, 22.458], [9.134, 9.615, 20.503], [8.965, 4.29, 18.433], [1.814, 9.607, 15.016], [0.391, 7.204, 22.505], [5.109, 3.923, 14.289], [0.27, 1.362, 17.395], [8.274, 1.116, 13.712], [8.782, 9.68, 14.637], [3.867, 6.989, 16.499], [6.046, 0.411, 16.734], [9.165, 5.557, 16.909], [2.466, 3.133, 14.327], [6.813, 4.271, 14.6]]}, "structure_after_r2SCAN": {"cell_angstrom": [10.5, 10.5, 28.0], "elements": "O O Si O Si O O O O O Si Si O O O O O O O Si O O Si O O O O O Si O O O O Si O Si O Si O O Si O O O Si O O O Si O Si Si Si Si Si O O O O O O O O O Si Si Si Si O Si O Si O O O Hf O O O O O O O Hf Hf O O O O O Hf Hf O O O O O O Hf Hf O O Hf O Hf O O Hf Hf O Hf Hf O O Hf O Hf O O Hf O O O O O O Hf O Hf O O Hf O O O Hf O Hf Hf O O Hf Hf O O Al O Ca Ca O O O Al", "tags": "111011001000011111000100110010101011101010011011010000000011000001111111212212121112222111212211112111111221122112221222212122221122111211222112111111111", "positions_angstrom": [[1.747, 3.426, 11.812], [10.255, 4.652, 9.792], [1.334, 0.662, 9.53], [2.556, 7.418, 8.945], [1.354, 2.598, 13.143], [3.397, 9.104, 13.992], [2.048, 0.667, 8.118], [3.734, 3.728, 6.185], [1.32, 9.622, 10.071], [0.396, 8.59, 7.901], [4.088, 7.032, 8.595], [5.14, 9.681, 7.066], [4.251, 5.845, 7.507], [1.938, 1.025, 12.903], [4.139, 10.293, 11.496], [7.795, 3.84, 12.833], [0.103, 7.319, 10.044], [0.89, 5.798, 11.909], [7.866, 5.01, 7.796], [4.957, 4.532, 6.869], [5.914, 10.472, 8.267], [8.231, 10.499, 9.538], [1.022, 4.642, 8.758], [4.654, 8.32, 7.805], [8.683, 2.094, 11.168], [6.316, 9.08, 10.496], [7.579, 8.41, 8.096], [7.849, 2.363, 8.535], [8.708, 2.355, 12.788], [9.134, 9.117, 6.024], [7.214, 6.13, 14.642], [1.551, 3.405, 7.847], [7.165, 4.218, 10.179], [1.189, 8.236, 9.249], [6.108, 9.713, 13.192], [10.204, 5.97, 10.81], [4.701, 7.815, 12.081], [7.139, 3.821, 8.615], [3.548, 5.466, 11.946], [9.204, 5.132, 5.653], [2.152, 4.914, 11.389], [6.347, 9.361, 5.99], [3.873, 10.435, 6.393], [2.263, 4.95, 9.761], [5.365, 9.263, 11.822], [7.524, 7.031, 5.909], [6.167, 5.666, 12.033], [10.389, 1.39, 9.391], [2.306, 0.413, 6.535], [2.425, 1.432, 10.425], [7.704, 5.474, 6.247], [7.001, 9.549, 9.091], [0.225, 5.644, 6.04], [2.143, 3.384, 6.305], [7.676, 8.526, 6.471], [5.615, 3.677, 8.086], [6.231, 4.824, 5.841], [2.024, 1.841, 5.801], [4.904, 6.516, 9.873], [10.26, 2.694, 13.303], [0.423, 7.21, 5.584], [0.58, 5.734, 7.634], [1.295, 9.807, 5.869], [1.266, 4.502, 5.476], [0.193, 8.676, 6.309], [4.82, 6.351, 11.483], [7.501, 4.912, 11.575], [8.776, 1.509, 9.655], [8.734, 5.953, 11.456], [4.032, 2.864, 13.894], [4.152, 2.259, 12.365], [3.212, 1.072, 11.773], [8.962, 7.012, 20.364], [1.252, 0.907, 15.81], [7.213, 9.765, 22.137], [5.465, 8.476, 21.758], [3.355, 10.086, 16.334], [1.967, 4.492, 20.174], [0.265, 0.332, 18.444], [3.717, 2.082, 22.196], [3.804, 8.372, 18.224], [1.784, 5.722, 16.497], [7.021, 3.169, 18.217], [8.969, 3.233, 21.762], [0.214, 0.648, 20.663], [5.471, 4.484, 20.177], [0.218, 2.082, 22.191], [7.156, 8.399, 18.101], [0.077, 9.209, 13.794], [5.656, 8.46, 15.997], [8.963, 8.477, 21.756], [8.955, 9.485, 18.022], [3.71, 9.766, 22.132], [7.214, 7.324, 22.184], [5.493, 5.746, 16.558], [3.544, 0.583, 18.514], [1.495, 2.626, 17.532], [3.714, 5.574, 18.586], [7.214, 5.893, 20.657], [7.485, 1.783, 16.797], [7.317, 0.402, 18.555], [0.212, 8.228, 18.387], [5.55, 9.569, 17.983], [9.387, 2.727, 17.25], [2.131, 9.362, 18.075], [3.712, 7.326, 22.183], [3.714, 4.521, 22.129], [0.129, 6.91, 16.891], [2.099, 4.481, 18.008], [0.21, 9.767, 22.128], [3.713, 5.895, 20.657], [7.223, 6.865, 16.479], [7.208, 5.723, 18.48], [7.219, 2.08, 22.198], [3.715, 0.648, 20.67], [0.216, 4.523, 22.125], [4.928, 9.981, 14.863], [5.468, 9.735, 20.179], [1.965, 7.014, 20.36], [5.469, 3.23, 21.764], [1.967, 1.762, 20.375], [3.948, 3.342, 17.318], [5.464, 7.008, 20.367], [0.206, 5.408, 18.501], [1.962, 9.738, 20.174], [8.967, 4.487, 20.174], [1.968, 3.234, 21.76], [5.468, 1.759, 20.382], [3.117, 1.597, 16.75], [9.036, 0.373, 16.48], [8.965, 1.763, 20.378], [7.216, 0.645, 20.67], [4.207, 1.567, 14.876], [8.991, 8.187, 16.326], [7.139, 3.258, 15.566], [1.964, 8.478, 21.753], [1.522, 8.367, 16.231], [5.437, 4.499, 18.059], [0.214, 5.897, 20.652], [7.219, 4.521, 22.132], [8.959, 9.738, 20.177], [8.789, 4.392, 18.116], [1.635, 9.728, 14.679], [0.215, 7.327, 22.179], [5.009, 4.083, 14.083], [0.09, 1.466, 17.06], [8.105, 1.237, 13.689], [8.577, 9.662, 14.344], [3.688, 7.066, 16.217], [5.893, 0.498, 16.487], [8.994, 5.667, 16.608], [2.415, 3.224, 14.231], [6.681, 4.484, 14.448]]}, "run_times": ["melt and quench of 2 cells with the learned potential PET-MAD, 64 runs (153 atoms): 3,004 to 7,152 s each on 4 vCPUs (AMD EPYC).", "r²SCAN relaxation, 128 runs (153 atoms): 80 to 699 s each on 16 vCPUs (AMD EPYC, Intel Xeon).", "HSE06 single point, 4 runs (153 atoms): 375 to 753 s each on 16 vCPUs (AMD EPYC, Intel Xeon)."]}